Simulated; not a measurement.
{"formula": "Ba2B10O17", "space_group": "P-1", "property": "relaxed structure and ground state", "method": {"name": "PBE", "program": "dft", "in_general": "The crystal is relaxed with density functional theory in a plane-wave PAW code, using PBE, a GGA functional, with spin. DFT starts from a learned potential's guess (PET-MAD or PET-OMat) where that lies near the starting structure, and from the starting structure too where the guess goes far. A few collinear magnetic orders are tried wherever a moment survives, and the relaxation keeps the starting symmetry unless such an order lowers it. All this is at 0 K, for perfectly ordered crystals, without zero-point energy, spin–orbit coupling, a Hubbard U or long-range dispersion forces."}, "structure": {"cell": {"a": 6.806, "b": 10.161, "c": 10.293, "alpha": 75.16, "beta": 82.48, "gamma": 72.11}, "sites": [["Ba", "2i", 0.2342, 0.4818, 0.2115], ["Ba", "2i", 0.2433, 0.024, 0.2804], ["B", "2i", 0.0128, 0.7682, 0.4759], ["B", "2i", 0.1335, 0.2475, 0.9796], ["B", "2i", 0.2237, 0.7119, 0.8842], ["B", "2i", 0.2336, 0.5035, 0.533], ["B", "2i", 0.2481, 0.1069, 0.6962], ["B", "2i", 0.2841, 0.9892, 0.951], ["B", "2i", 0.2725, 0.7951, 0.6294], ["B", "2i", 0.2983, 0.3891, 0.7854], ["B", "2i", 0.356, 0.245, 0.4772], ["B", "2i", 0.5161, 0.7273, 0.006], ["O", "2i", 0.0519, 0.1342, 0.6588], ["O", "2i", 0.0829, 0.6793, 0.9845], ["O", "2i", 0.1546, 0.0934, 0.0097], ["O", "2i", 0.1218, 0.6257, 0.4513], ["O", "2i", 0.1588, 0.3124, 0.8335], ["O", "2i", 0.1586, 0.7735, 0.7539], ["O", "2i", 0.1689, 0.2307, 0.4297], ["O", "2i", 0.1636, 0.8285, 0.5165], ["O", "2i", 0.2526, 0.4947, 0.6679], ["O", "2i", 0.2789, 0.2704, 0.0574], ["O", "2i", 0.3242, 0.0084, 0.8131], ["O", "2i", 0.3817, 0.8637, 0.0345], ["O", "2i", 0.3353, 0.3957, 0.4706], ["O", "2i", 0.3987, 0.1567, 0.6137], ["O", "2i", 0.4262, 0.6748, 0.9135], ["O", "2i", 0.4739, 0.7956, 0.624], ["O", "2i", 0.4613, 0.3765, 0.8571]], "relaxed_in": "PBE", "starting_structure": "a measured one from the Crystallography Open Database", "before_relaxation": {"space_group": "P-1", "cell": {"a": 6.713, "b": 9.87, "c": 10, "alpha": 76.86, "beta": 83.2, "gamma": 73.33}, "sites": [["Ba", "2i", 0.2269, 0.4766, 0.2026], ["Ba", "2i", 0.2517, 0.0198, 0.2783], ["B", "2i", 0.0182, 0.7677, 0.4733], ["B", "2i", 0.1418, 0.2532, 0.9828], ["B", "2i", 0.2059, 0.7041, 0.8825], ["B", "2i", 0.2378, 0.5043, 0.5288], ["B", "2i", 0.2439, 0.1106, 0.6989], ["B", "2i", 0.2587, 0.995, 0.9553], ["B", "2i", 0.2772, 0.8027, 0.6299], ["B", "2i", 0.3035, 0.3872, 0.7813], ["B", "2i", 0.3543, 0.2433, 0.4757], ["B", "2i", 0.487, 0.7331, 0.0173], ["O", "2i", 0.0475, 0.135, 0.6623], ["O", "2i", 0.0517, 0.6559, 0.9628], ["O", "2i", 0.123, 0.1037, 0.0101], ["O", "2i", 0.1233, 0.6236, 0.4456], ["O", "2i", 0.1565, 0.3162, 0.8349], ["O", "2i", 0.157, 0.7825, 0.7529], ["O", "2i", 0.1627, 0.2303, 0.429], ["O", "2i", 0.1735, 0.8308, 0.5133], ["O", "2i", 0.248, 0.4976, 0.6664], ["O", "2i", 0.3154, 0.2558, 0.0539], ["O", "2i", 0.3202, 0.0135, 0.8183], ["O", "2i", 0.3457, 0.8702, 0.0435], ["O", "2i", 0.3471, 0.3961, 0.4653], ["O", "2i", 0.3942, 0.1611, 0.6153], ["O", "2i", 0.3974, 0.6653, 0.9311], ["O", "2i", 0.4782, 0.8061, 0.6269], ["O", "2i", 0.4793, 0.3664, 0.8446]]}}, "values": {"volume_Å3_per_atom": 11.27, "density_g_per_cm3": 3.33, "formation_energy_eV_per_atom": -2.575, "band_gap_eV": 5.69, "least_direct_gap_eV": 5.72, "magnetic_order": "none"}, "measured": ["Measured at an unlisted temperature: a = 6.713 Å, b = 9.870 Å, c = 10.000 Å, α = 76.86°, β = 83.20° and γ = 73.33° (Liu et al., Dalton Transactions, 2014; COD 7031260). The relaxed volume is 5.9% larger. In the measured cell, the relaxed fractional coordinates put the farthest atom 0.45 Å from its measured place."], "notes_on_the_results": {"notes": ["Relaxed Ba₂B₁₀O₁₇: space group P-1, 58 atoms in the primitive cell, 11.27 Å³ per atom, 3.33 g/cm³", "Neighbours: Ba1 has 10 O at 2.70 to 3.34 Å [1 more O at 3.52 Å]. Ba2 has 9 O at 2.72 to 3.24 Å [2 more O at 3.41 to 3.44 Å]. B1, B2, B9 and B10 have 4 O at 1.46 to 1.52 Å. B3, B4, B5, B6, B7 and B8 have 3 O at 1.36 to 1.41 Å. O1, O2, O3, O5, O6, O8, O11, O13, O14, O15 and O17 have 2 B at 1.36 to 1.52 Å (117 to 142° apart) and 1 Ba at 2.70 to 2.92 Å. O4, O9, O12 and O16 have 2 B at 1.37 to 1.49 Å (129 to 138° apart) and 1 Ba at 3.08 to 3.34 Å. O7 and O10 have 2 B at 1.46 to 1.48 Å (118° apart) and 2 Ba at 2.80 to 3.04 Å. The shortest Ba–B distance is 3.16 Å.", "DFT ends in this structure from a learned potential's guess, which lay near the starting structure.", "Formation energy: −2.575 eV per atom, from bcc Ba (space group Im-3m), α-rhombohedral B (space group R-3m) and O₂ molecules.", "Magnetism: no moments survive from a start with parallel spins.", "Band gap (PBE): 5.69 eV, indirect, from the zone-boundary point k = (0.5, 0, 0) to Γ. The least direct gap is 5.72 eV, at Γ. Here k is in the reciprocal axes of the conventional cell."]}, "run_times": {"this_calculation": ["The learned potential PET-MAD, first guess at the structure, which DFT may not use (58 atoms): 33 s on 4 vCPUs (AMD EPYC).", "PBE single point, 2 runs (58 atoms): 20 s (72 k-points) and 21 s (18 k-points, spin-polarised) on 16 vCPUs.", "PBE relaxation (58 atoms, 18 k-points, 8 steps): 38 s on 16 vCPUs (AMD EPYC).", "PBE single point with band energies, 2 runs (58 atoms, 18 k-points): 16 s (bands at 29 k-points) and 34 s (bands at 95 k-points) on 16 vCPUs (AMD EPYC).", "Together these used 37 vCPU-minutes."]}}